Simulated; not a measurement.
{"fragment": "AlCl3", "formula": "AlCl3", "covered_by": "F*, 12 in the cell, or 8.6 a nm²", "face": "Al₃Ta(110)", "about": "Part of a network of reactions for the thermal atomic layer deposition of Al3Ta on itself. The slab was cut from the crystal at rev-vdW-DF2's lattice (a = 3.846, c = 8.550 Å), and is 8.1 Å thick, with its lowest 57% of atoms held and Al outermost. In rev-vdW-DF2 it had the lowest surface energy of 23 endings of 9 low-index faces that aren't polar, each in its smallest cell, at chemical potentials midway between those of the film's equilibria with its two neighbouring solids. In rev-vdW-DF2's tests of this slab with Cl, CO and an adatom, a finer k-mesh than the energies' moved an energy of adsorption by up to 0.01 eV (0.7%), a wider cell (where the site was the same) by 0.01 eV (0.6%), and more held layers by 0.04 eV (2.3%), where the percentages are of those energies' mean size.", "method": "Plane-wave PAW DFT in our DFT code. rev-vdW-DF2 made the structures and vibrations, from starts that learned potentials proposed, and r²SCAN+rVV10, optB88-vdW and RPBE are single points on those structures. optB88-vdW is close kin to rev-vdW-DF2, so their agreement shows little. RPBE has no dispersion, so it binds large fragments too weakly, to the slab and to each other. A star marks what is adsorbed. Energies are electronic, with no zero-point energy unless they say so. PET-MAD ran with D3 dispersion. The slab is Al66Ta18, with its lowest 48 atoms held, in a cell of 1.40 nm² by 27.5 Å, with a dipole correction. Its k-mesh is 2×2 shifted for structures and 3×3 for energies, which are extrapolated from a Gaussian smearing of 0.2 eV. Each energy had a search for lower electronic states. rev-vdW-DF2's also tested for a magnet, and the other methods have spin only where it found one. In a bond or a structure the slab's atoms are marked (s) and the layer's (l), and z is from the slab's highest atom under the layer alone. Atoms count as bonded within 1.22 times the sum of their covalent radii plus 0.1 Å, and hollows of different stacking aren't told apart. Wavenumbers are with the slab held still, so by the reduced mass the stretch of a bond to one of its atoms is too low, by up to about half where that atom is much the lighter. The layer is held still too, so the stretch of a heavy atom's bond to one of its light atoms can be several times too low. The layer's copies are spectators, and whatever the equation names is added to them. Every structure has that same count, which stay whole on the slab but are arranged anew, and its energy is taken against the layer alone, as its own search arranged it, which needn't be the lowest way. What is added can squeeze the spectators into the rest of a small cell, which can cost more than on a wide face at this coverage. Only a metal atom that is added, bare or in a complex, may bond to spectators, and not if one of its ligands is their like. Any other bond to one counts as another species, and so as another step. Whether such a layer would form, or last at a process's temperature, isn't tested here.", "the_layer_alone_in_rev-vdW-DF2": {"copies_by_their_bonds": {"F to 2 Al": 12}}, "known_errors": ["Against 9 binding energies of H, O and small molecules on Ru, Rh and Ir, derived from measurements, the mean absolute error was 0.33 eV (29% of the mean size) in rev-vdW-DF2, 0.49 (43%) in r²SCAN+rVV10, 0.33 (29%) in optB88-vdW and 0.29 (25%) in RPBE. In rev-vdW-DF2, all of them were too strong. RPBE's error is mostly that of NH₃ and two alkanes, which it binds too weakly or not at all. In rev-vdW-DF2, 7 differences between them of over 0.2 eV (0.61 on average) were 25% off, and 100% had the right sign. So rev-vdW-DF2 missed our pass mark (0.2 eV and 25%, with differences under 50% off and 85% right in sign). Trends between faces are barely tested. No measured case had a halogen, a precursor or a large ligand, or was on Mo or a compound.", "In all 26 whole reactions that were checked against tabulated enthalpies (of metal halides, carbonyls and RuO₄), all four methods put the way from the gaseous precursor to the film too far uphill, by a mean 1.6 to 1.9 eV a molecule (47% to 57% of the mean size). Their spread doesn't show this error, and how it's shared among the steps is unknown.", "That check is of clean faces. Among spectators only two values were checked, water's binding among O on Ru and CO's barrier to burning among O on Rh (with 0.44 of a layer, against the measured 0.5), and the mean absolute error was 0.18 eV (20% of the mean size) in rev-vdW-DF2, 0.33 (37%) in r²SCAN+rVV10, 0.18 (21%) in optB88-vdW and 0.27 (30%) in RPBE. These are too few for a pass.", "A lower arrangement may exist. A fragment that is no step's reactant has seldom had such a start.", "Of 161 random states and tops on covered faces, a search twice as long from another seed found one lower by over 0.1 eV for 29 (18%), by 1.12 eV at most, and only a higher one for 25. It found one for 1 of the 2 that had none.", "In 14 random cases with no spin in the narrower cells, VASP's r²SCAN+rVV10 gave the saddles' heights over their two ends within 0.008 eV of this program's on average (1.0% of their mean size), and 0.04 eV at worst."], "search": "The learned potential PET-MAD relaxed 56 starts, and then 48 changes to the lowest. The starts brought the free molecule down onto the layer or into a hole in it, or took its poses from the clean face, so a lower form may lie behind a barrier. Some were set aside, as one of the slab's atoms left its site (5 starts); it broke up (1 start). Another learned potential relaxed the lowest again. DFT relaxed 6 of the proposed structures.", "reaction": "AlCl3(g) → AlCl3*", "its_energy_eV": {"covered": {"rev-vdW-DF2": -1.33, "r²SCAN+rVV10": -1.43, "optB88-vdW": -1.59, "RPBE": -0.44, "range": "1.15 eV, 96% of their mean size (0.26 eV without RPBE)", "signs": "agree"}, "clean": {"rev-vdW-DF2": -2.32, "r²SCAN+rVV10": -2.44, "optB88-vdW": -2.3, "RPBE": -1.45}}, "rise_from_the_clean_face_eV": {"rev-vdW-DF2": 0.99, "r²SCAN+rVV10": 1.01, "optB88-vdW": 0.71, "RPBE": 1.01, "range": "0.30 eV, 32% of their mean size (0.30 eV without RPBE)", "signs": "agree"}, "entrance": {"about": "A rough estimate of what it costs to get through the layer. PET-MAD pressed the molecule through the layer onto the slab and lifted it off in several ways, and DFT relaxed only the highest point of the lowest one or two, with the height of its centre held and springs that keep its bonds from stretching far, which can raise it. A point whose layer then moved by over 0.8 Å is passed over, so the easiest way in may be lower. It lay 2.7 Å from the slab. That is no saddle, it includes any rearranging of the layer, and the factor has no entropy. In rev-vdW-DF2 it takes 1.4 eV/Å to hold it there, so it's on a steep slope, and the top lies elsewhere.", "above_the_free_molecule_eV": {"rev-vdW-DF2": 0.15, "r²SCAN+rVV10": -0.18, "optB88-vdW": 0.14, "RPBE": 1.86, "range": "2.04 eV, 350% of their mean size (0.33 eV without RPBE)", "signs": "differ"}, "°C": [200, 300, 400], "log10_Boltzmann_factor": {"rev-vdW-DF2": [-1.6, -1.3, -1.1], "r²SCAN+rVV10": [0.0, 0.0, 0.0], "optB88-vdW": [-1.5, -1.3, -1.1], "RPBE": [-19.8, -16.4, -13.9], "range": [19.8, 16.4, 13.9], "range_without_RPBE": [1.6, 1.3, 1.1]}}, "in_rev-vdW-DF2": {"bonded": "Cl to 1 Al; Al to a spectator's F", "bonded_on_the_clean_face": "Al to 4 Al and 1 Ta; Cl to 1 Al (×2)", "bonds_to_the_slab_Å": {"Cl2–Al(s)": [2.52]}, "own_bonds_Å": {"Al1–Cl2": 2.23, "Al1–Cl3": 2.1, "Al1–Cl4": 2.09}, "bader_charge_e": 0.0, "bader_charges_e": {"Al1": 2.43, "Cl2": -0.84, "Cl3": -0.79, "Cl4": -0.79}, "work_function_eV": {"the_layer_alone": 5.18, "with_it": 5.45}, "wavenumbers_cm-1": "19 36 53 86 96 136 152 169 299 386 494 585", "to_the_nearest_spectators_Å": ["Al1–F(l) 1.78", "Al1–F(l) 3.54", "Cl3–F(l) 3.62"], "structure_Å": "Al1 0.00 0.00 3.27; Cl2 2.02 -0.26 2.35; Cl3 -0.86 -1.89 3.57; Cl4 0.04 1.45 4.78; Al(s) 1.44 -0.03 -0.09; F(l) -0.76 0.71 1.82; F(l) -2.81 -0.51 1.18; F(l) -2.71 -3.95 1.24"}, "notes": ["AlCl3* is bound differently on the clean face (Al to 4 Al and 1 Ta; Cl to 1 Al (×2)), so the two faces' values are of unlike states."], "notes_on_the_results": {"doubts": ["AlCl3*, with the layer, moves an atom of the slab by about 1.51 Å, so it doesn't simply lie on the face as that was cut."]}, "run_times": ["a search for a fragment's layers with the learned potential PET-MAD (114 atoms): 6,255 s on 16 vCPUs (AMD EPYC).", "anneals by molecular dynamics, and relaxations with a learned potential, and not DFT (96 atoms): 105 s on one shared H100.", "relaxations with a learned potential, and not DFT, 2 runs (96 to 100 atoms): 1 to 2 s each on one shared H100.", "rev-vdW-DF2 relaxation of a slab in our DFT code, 11 runs (96 to 100 atoms): 53 to 483 s each on 16 vCPUs (AMD EPYC, Intel Xeon).", "rev-vdW-DF2 single point on a slab in our DFT code, with a search for lower electronic states, 8 runs (96 to 100 atoms): 27 to 666 s each on 16 vCPUs (AMD EPYC, Intel Xeon).", "a search for a fragment's poses with the learned potential PET-MAD (88 atoms): 585 s on 16 vCPUs (Intel Xeon).", "a search for a fragment's poses among spectators with the learned potential PET-MAD (100 atoms): 1,133 s on 16 vCPUs (Intel Xeon).", "r²SCAN+rVV10 single point on a slab in our DFT code, with a search for lower electronic states, 4 runs (96 to 100 atoms): 282 to 396 s each on 16 vCPUs (AMD EPYC, Intel Xeon).", "optB88-vdW single point on a slab in our DFT code, with a search for lower electronic states, 4 runs (96 to 100 atoms): 61 to 123 s each on 16 vCPUs (AMD EPYC).", "RPBE single point on a slab in our DFT code, with a search for lower electronic states, 4 runs (96 to 100 atoms): 42 to 76 s each on 16 vCPUs (AMD EPYC, Intel Xeon).", "rev-vdW-DF2 force constants of an adsorbate by finite differences in our DFT code (100 atoms): 371 s on 16 vCPUs (AMD EPYC).", "rev-vdW-DF2 relaxation with a molecule's height held in our DFT code, with the learned potential PET-MAD choosing the steps, 2 runs (100 atoms): 90 to 251 s each on 16 vCPUs (AMD EPYC, Intel Xeon)."]}